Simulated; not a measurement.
{"formula": "ScGeO", "space_group": "P4/nmm", "property": "orbital make-up of the electronic states", "method": {"name": "r²SCAN, with Löwdin's projections of the states", "program": "our DFT code", "known_error": "In our tests on 61 crystals, our DFT code and VASP agreed within 0.05 eV on a centre and 1 point on a share nine times in ten, but another choice of orbitals often changes a share by 10 to 60% of itself, and typically moves a centre by 0.1 eV, or by 0.3 for an early metal's d and 0.7 for a metal's p."}, "notes": ["Our DFT code projects the states on free atoms' orbitals, made orthogonal by Löwdin's method, and our own script averages over energy, so counts and shares are approximate.", "A shell's centre is the mean energy of the middle 80% of its filled states, over all its element's atoms, and its marks are the means around their 10% and 90% points. Its count includes its share of the bonds, so a formally empty shell has one too.", "What a shell has below the lowest energy that is counted, as in the 2s bands of N, O and F, is left out, so its count can be short.", "Energies are from the Fermi level, and states are counted down to −12 eV, or −17 for Ge 4s. A shell may have gaps between its marks, so its centre is a mean and needn't be a level. Weight in a distant band can pull a mark far out, and the centre too.", "Densities of states are of both spins, and are converged to about 5%, except beside narrow peaks and in dips. Those at the Fermi level are averaged over about 0.1 eV, so beside a steep edge they take in its tail.", "The rest of the states lies in shells that aren't named, such as most elements' outer s, or in no orbital, as between the atoms. Most metals' empty p shells aren't projected on, so their neighbours' counts and shares take in part of that weight.", "The d shell of Sc is wide enough to take in part of the neighbours' states, so its weight in the filled states and at the Fermi level can be too high."], "structure": {"origin_choice": 2, "cell": {"a": 3.71, "c": 6.811}, "sites": [["Sc", "2c", 0.25, 0.25, 0.3596], ["Ge", "2a", 0.75, 0.25, 0], ["O", "2b", 0.75, 0.25, 0.5]], "relaxed_in": "r²SCAN", "starting_structure": "a calculated one from the Alexandria database"}, "values": {"filled_shells": {"Sc 3d": {"electrons_per_atom": 1.4, "centre_eV": -4.49, "lower_mark_eV": -6.7, "upper_mark_eV": -0.8}, "Ge 4s": {"electrons_per_atom": 1.4, "centre_eV": -8.33, "lower_mark_eV": -11.6, "upper_mark_eV": -3.1}, "Ge 4p": {"electrons_per_atom": 2.8, "centre_eV": -3.14, "lower_mark_eV": -8.6, "upper_mark_eV": -0.7}, "O 2p": {"electrons_per_atom": 4.9, "centre_eV": -5.18, "lower_mark_eV": -6.4, "upper_mark_eV": -3.7}}, "states_at_the_fermi_level_per_eV_per_atom": 0.18, "mean_states_per_eV_per_atom_in_ranges_from_the_fermi_level": {"−1.5 to 0 eV": 0.26, "−0.3 to 0 eV": 0.2, "0 to 0.3 eV": 0.17, "0 to 1.5 eV": 0.16}, "shares_at_the_fermi_level_percent": {"Ge 4p": 61, "Sc 3d": 24, "Ge 4s": 9, "O 2p": 3, "the rest": 4}, "states_at_the_fermi_level_per_eV_per_atom_of_its_element": {"Sc 3d": 0.13, "Ge 4s": 0.046, "Ge 4p": 0.32, "O 2p": 0.017}}, "ground_state": {"method": "r²SCAN", "program": "our DFT code", "energy_above_hull_meV_per_atom": 88, "magnetic_order": "none"}, "notes_on_the_results": {"notes": ["Within 1.5 eV of the Fermi level the density of states, per eV and atom and averaged over about 0.1 eV, is highest (0.31) at −1.05 eV. Within 1.5 eV of the Fermi level it is lowest (0.14) at +0.90 eV."]}, "run_times": {"this_property": ["Our DFT code, r²SCAN single point with density of states (6 atoms, 500 k-points, 3,240-point k-mesh for the density of states): 24 s on 4 vCPUs (AMD EPYC)."]}}